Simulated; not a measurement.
{"formula": "LiSrTiF6", "space_group": "Cc", "property": "effective masses", "method": {"name": "r²SCAN+U without spin–orbit coupling or phonons, as the bare bands' conductivity masses, averaged over each edge's carriers at 300 K", "program": "The DFT code and BoltzTraP2 26.3.1"}, "notes": ["A carrier's mass is the harmonic mean over directions.", "The distance to the next band is the least at one k-point, among the states within 0.1 eV of the edge.", "A density-of-states mass is that of one band with both spins which would hold as many carriers.", "The moments are held in their order, which a real crystal may have lost at 300 K. Another order, even of nearly the same energy, can halve or double a heavy mass.", "Values are capped at 50 mₑ. A heavier mass is only rough, and the interpolation's noise can make it far too light.", "These masses can depend strongly on the U, and with the same U two codes differed by a quarter in one of our tests. Real carriers in such a crystal may hop as small polarons, which are left out.", "Coordinates of k are in the reciprocal axes of the conventional cell.", "The remaining notes are on the crystal's structure and ground state.", "In our tests on five chlorides and bromides, the gap in r²SCAN with a U was up to 1.5 eV too narrow. We have tested no fluoride, whose gap may be several eV too narrow.", "r²SCAN+U can choose the wrong magnetic order, or give one to a crystal that really has none.", "A U can give moments to a compound with one d electron that really has none, as it does the metal SrVO₃, and VO₂, whose ions really pair.", "With a U, an order of the d orbitals can distort a crystal far more than it really does."], "caution": "Some of these results are doubtful; see the notes after them.", "structure": {"cell": {"a": 5.27, "b": 9.037, "c": 10.442, "beta": 90.26}, "sites": [["Li", "4a", 0, 0.1698, 0], ["Sr", "4a", 0.0103, 0.4991, 0.2497], ["Ti", "4a", 0.0074, 0.1662, 0.4999], ["F", "4a", 0.1443, 0.0062, 0.6031], ["F", "4a", 0.1877, 0.3158, 0.6079], ["F", "4a", 0.1916, 0.3183, 0.1046], ["F", "4a", 0.3204, 0.1779, 0.394], ["F", "4a", 0.3334, 0.1874, 0.8961], ["F", "4a", 0.3714, 0.4984, 0.3939]], "relaxed_in": "r²SCAN+U (U = 1.4 eV on Ti)", "starting_structure": "a calculated one from the Materials Project"}, "values": {"electron_mass_mₑ": "over 50", "electron_masses_by_direction_mₑ": {"at 8° from the normal to the bc plane": "over 50", "along b": "over 50", "at 8° from c": "over 50"}, "electron_density_of_states_mass_mₑ": 33, "effective_density_of_conduction_states_at_300_K_per_cm3": 4.8e+21, "conduction_bottom_at": "near k = (0.37, 0.77, 0.17)", "distance_to_the_next_conduction_band_of_its_spin_eV": 0.0, "distance_to_the_conduction_bottom_of_the_other_spin_eV": 0.65, "hole_mass_mₑ": "over 50", "hole_masses_by_direction_mₑ": {"along b": "over 50", "at 18° from a": "over 50", "at 18° from the normal to the ab plane": "over 50"}, "hole_density_of_states_mass_mₑ": 37, "effective_density_of_valence_states_at_300_K_per_cm3": 5.7e+21, "valence_top_at": "Γ", "distance_to_the_next_valence_band_of_its_spin_eV": 0.0, "distance_to_the_valence_top_of_the_other_spin_eV": "over 3"}, "ground_state": {"method": "r²SCAN+U", "program": "dft", "energy_above_hull_meV_per_atom": 18, "magnetic_order": "ferromagnetic", "kind_of_order_is_decided_in_this_method": false}, "notes_on_the_results": {"notes": ["The conduction band comes within 0.02 eV of its bottom at the zone-boundary point k = (0.5, 0.5, 0) too.", "Electrons, whose edge lies at a point near k = (0.37, 0.77, 0.17): 110 mₑ at 8° from the normal to the bc plane, 130 along b and 390 at 8° from c, with a harmonic mean of 150. Their band comes within 0.02 eV of that edge at the zone-boundary point k = (0.5, 0.5, 0), where the gap counts as direct. Their density-of-states mass, that of one band with both spins which would hold as many carriers as all their valleys do, is 33.2 mₑ. At the edge's own wavevector, the next band of its spin lies 0.02 eV higher. Among the states within 0.1 eV of the edge, that vertical distance falls to zero. The other spin's edge lies about 0.65 eV higher.", "The valence band comes within 0.02 eV of its top at the zone-boundary point k = (0.5, 0.5, 0) too.", "Holes, whose edge lies at Γ: 750 mₑ along b, 790 at 18° from a and 2200 at 18° from the normal to the ab plane, with a harmonic mean of 980. Their band comes within 0.02 eV of that edge at the zone-boundary point k = (0.5, 0.5, 0), where the gap counts as direct. Their density-of-states mass, that of one band with both spins which would hold as many carriers as all their valleys do, is 37.2 mₑ. At the edge's own wavevector, the next band of its spin lies 0.01 eV lower. Among the states within 0.1 eV of the edge, that vertical distance falls to zero. The other spin's edge lies about 4.63 eV lower.", "HSE06 puts the conduction bottom near k = (0.37, 0.78, 0.25), so the electrons' masses may differ from these.", "HSE06 puts the valence top near k = (0.37, 0.78, 0.25), so the holes' masses may differ from these.", "A check of the slopes at some points suggests that the interpolation makes the holes about 7% too light.", "The remaining notes are on the crystal's structure and ground state.", "The crystal's relaxation began in space group P-31c with 18 atoms in the primitive cell, and didn't keep that symmetry.", "The magnetic order is undecided, since the lowest states are too close to rank with confidence."], "on_the_method": {"known_error": "We have no test on magnets or on bands as narrow as its electrons' and holes', whose masses depend strongly on the functional and the U, and whose real carriers often hop as small polarons."}}, "run_times": {"this_property": ["r²SCAN+U single point with band energies, 5 runs (18 atoms, 144 k-points, spin-polarised): from 34 s (bands at 2 k-points) to 2.8 min (bands at 320 k-points) on 16 vCPUs (Intel Xeon), summing to 6.8 min.", "BoltzTraP2, band interpolation and Boltzmann transport (18 atoms, 6 bands, 60 irreducible k-points): 4 s on 4 vCPUs (AMD EPYC).", "Together these used 1.8 vCPU-hours."]}}